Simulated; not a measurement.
{"formula": "MnSn(PO4)2", "space_group": "P2_1/m", "property": "lattice thermal conductivity", "of": {"temperature_K": 300}, "method": {"name": "the phonons' Boltzmann equation with three-phonon, four-phonon and isotope scattering but none by spins, and wave-like tunnelling between branches, on forces from r²SCAN+U", "program": "The DFT code, phono3py 4.13 and FourPhonon 1.3, with our own scripts for the force constants", "known_error": "In our test of r²SCAN near 300 K on 44 crystals that are bonded in three dimensions, it lay typically 13% above single crystals' measured values and 50% above polycrystals', and one in ten was off by a factor of 2. None of those was a metal or a magnet, or held hydrogen."}, "notes": ["The crystal is taken as perfectly ordered, and any mixing of its elements on one kind of site, as in a solid solution, would usually lower the conductivity, and greatly if their masses differ widely.", "The conductivity is a mean over directions, for the perfect lattice as it is at 0 K, whether or not that survives to this temperature.", "The force constants were fitted to the forces in 36 randomly displaced supercells, with Born charges found by perturbation theory with PBEsol+U, on the crystal as relaxed in that, with a U of 3.9 eV on Mn.", "The strongest bonds set the cubic forces' share, which says little of a loosely held atom.", "The carriers' medians are weighted by the heat that each mode carries, and that of the free path needn't be the product of the other two. These medians follow whichever modes still carry the heat, so more scattering can raise them.", "Branches are counted from the lowest at each wavevector.", "The phonons' mesh has 315 wavevectors, and a listed mode's share of the heat is that of all its equivalent wavevectors together. The modes nearest Γ also stand for the longer waves that the mesh misses, so their shares, and those of the lowest frequencies, depend on the mesh.", "Tunnelling between branches is in the conductivity, and is left out of the shares of the heat and of the medians.", "An element's sites are numbered in the order in which the structure lists them.", "The heat capacity and the diffusivity too are the vibrations' alone.", "Wavevectors q are in the reciprocal axes of the conventional cell.", "The values leave out spin–orbit coupling.", "The remaining notes are on the crystal's structure and ground state.", "In our tests on oxides of divalent Mn or Ni, the gap in r²SCAN with a U was mostly too narrow, by up to 1.8 eV.", "r²SCAN+U can choose the wrong magnetic order, or give one to a crystal that really has none."], "structure": {"cell": {"a": 4.952, "b": 5.975, "c": 10.026, "beta": 90.64}, "sites": [["Mn", "2e", 0.0724, 0.25, 0.2234], ["Sn", "2e", 0.435, 0.25, 0.7189], ["P", "2e", 0.6069, 0.25, 0.4129], ["P", "2e", 0.8677, 0.25, 0.9042], ["O", "2e", 0.1675, 0.25, 0.8667], ["O", "2e", 0.307, 0.25, 0.395], ["O", "2e", 0.6865, 0.25, 0.5621], ["O", "2e", 0.8407, 0.25, 0.0521], ["O", "4f", 0.2864, 0.5523, 0.1676], ["O", "4f", 0.253, 0.5459, 0.6569]], "relaxed_in": "r²SCAN+U (U = 1.7 eV on Mn)", "starting_structure": "a calculated one from the Materials Project"}, "values": {"conductivity_W_per_m_K": 5.3, "conductivity_by_axis_W_per_m_K": {"a": 5.6, "b": 5.7, "c": 4.5}, "principal_conductivities_W_per_m_K": [3.9, 5.7, 6.2], "isotopically_pure_conductivity_W_per_m_K": 5.3, "conductivity_in_100_nm_grains_W_per_m_K": 3.4, "conductivity_by_axis_within_one_100_nm_grain_W_per_m_K": {"a": 3.4, "b": 3.9, "c": 2.8}, "frequency_below_which_heat_is_carried_in_100_nm_grains_cm-1": {"50%": 70, "90%": 169}, "percent_of_heat_by_the_lowest_three_branches_in_100_nm_grains": 66, "lattice_thermal_diffusivity_mm2_per_s": 2.4, "isochoric_heat_capacity_MJ_per_m3_K": 2.22, "heat_carriers": {"median_free_path_nm": 46, "median_speed_km_per_s": 2.8, "median_lifetime_ps": 15, "percent_of_heat_capacity_that_carries_half_the_heat": 0.81}, "frequency_below_which_heat_is_carried_cm-1": {"50%": 53, "90%": 133}, "percent_of_heat_by_frequency_cm-1": {"0 to 20": 3, "20 to 40": 30, "40 to 60": 25, "60 to 80": 17, "80 to 100": 9, "100 to 120": 4, "120 to 140": 3, "140 to 160": 2, "160 to 180": 2, "180 to 200": 1, "over 200": 4}, "percent_of_heat_by_branch": {"1": 23, "2": 31, "3": 22, "4": 5, "5": 5, "6": 1, "7 to 72": 12}, "modes_that_carry_the_most_heat": [{"branch": 3, "at": "q = (1/9, 0, 0)", "equivalent_wavevectors": 2, "frequency_cm-1": 36, "speed_km_per_s": 4.5, "lifetime_ps": 61, "percent_of_heat": 4.2}, {"branch": 2, "at": "q = (1/9, 1/7, 0)", "equivalent_wavevectors": 4, "frequency_cm-1": 37, "speed_km_per_s": 3.3, "lifetime_ps": 50, "percent_of_heat": 3.1}, {"branch": 2, "at": "q = (0, 1/7, 0)", "equivalent_wavevectors": 2, "frequency_cm-1": 25, "speed_km_per_s": 3.1, "lifetime_ps": 75, "percent_of_heat": 2.7}, {"branch": 2, "at": "q = (0, 0, 1/5)", "equivalent_wavevectors": 2, "frequency_cm-1": 22, "speed_km_per_s": 3.2, "lifetime_ps": 86, "percent_of_heat": 2.5}, {"branch": 2, "at": "q = (1/9, 0, 0)", "equivalent_wavevectors": 2, "frequency_cm-1": 22, "speed_km_per_s": 3.2, "lifetime_ps": 71, "percent_of_heat": 2.5}, {"branch": 2, "at": "q = (0, 1/7, 1/5)", "equivalent_wavevectors": 4, "frequency_cm-1": 38, "speed_km_per_s": 3.6, "lifetime_ps": 30, "percent_of_heat": 2.2}, {"branch": 1, "at": "q = (0, 0, 1/5)", "equivalent_wavevectors": 2, "frequency_cm-1": 18, "speed_km_per_s": 2.6, "lifetime_ps": 100, "percent_of_heat": 1.9}, {"branch": 2, "at": "q = (1/9, 0, −1/5)", "equivalent_wavevectors": 2, "frequency_cm-1": 28, "speed_km_per_s": 3.2, "lifetime_ps": 63, "percent_of_heat": 1.8}], "heat_capacity_weighted_anharmonic_linewidth_percent_of_frequency": 1.7, "cubic_forces_at_classical_thermal_displacements_percent_of_harmonic": 13, "four_phonon_percent_of_heat_carrying_phonons_scattering": 8, "tunnelling_percent_of_conductivity": 5}, "ground_state": {"method": "r²SCAN+U", "program": "dft", "energy_above_hull_meV_per_atom": 32, "magnetic_order": "antiferromagnetic"}, "notes_on_the_results": {"notes": ["The direction of the lowest principal value lies 30° from c.", "The forces are those of the antiferromagnetic state that was calculated, at 0 K. Its spins then have less symmetry than the crystal, so the fit averages the force constants over their domains, and misses the harmonic forces by 0.4%. Heat that the spins carry is left out, and so is their scattering of phonons. That scattering would lower the lattice's part, above all where the spins are disordered. In our test at 300 K, MnF₂, MnO and MnTe, and NiO and Fe₂O₃ with a U, came out at 0.7 to 1.4 times their measured conductivities, but Cr₂O₃ at 3.4 times.", "The conductivity would be 10% higher without four-phonon scattering, and unchanged in the relaxation-time approximation.", "Our own correction for the longest sound waves, which phono3py's mesh samples poorly, gives 15% of the conductivity.", "The grains' walls are taken to scatter every phonon. The conductivity in grains includes 0.25 W/(m K) of tunnelling, which was calculated again with the walls' scattering added to the modes' widths. The values by axis within one grain include tunnelling.", "Tunnelling isn't calculated again for the mean values without four-phonon scattering and with one isotope of each element, but is held at 0.24 W/(m K).", "By the fitted force constants, the lowest optical mode at Γ is 61 cm⁻¹, moving the atoms mostly along a, with 35% of its kinetic energy on O (15% on O5), 35% on Sn, 16% on Mn and 14% on P (10% on P2); and the lowest mode of the waves that double the cell, at q = (0, 0, 1/2), is 35 cm⁻¹, moving the atoms mostly along a, with 34% of its kinetic energy on O, 33% on Sn, 17% on P and 16% on Mn. Under 40 cm⁻¹ the fit can be off by tens of cm⁻¹, and can hide a weak instability. A mode can be low because its atoms are heavy, so these shares needn't show which atom is held most loosely.", "A separate calculation of its harmonic spectrum, by frozen waves, found no imaginary mode at its own wavevectors."]}, "run_times": {"this_property": ["Drawing of randomly displaced supercells: 5 s on 4 vCPUs (AMD EPYC).", "r²SCAN+U single point, 40 runs (spin-polarised): from 16 s (144 atoms, 1 k-point) to 1.8 min (240 atoms, 4 k-points) on 16 vCPUs, summing to 32 min.", "PBEsol+U single point, 2 runs (48 atoms, spin-polarised): 10 s (18 k-points) and 39 s (75 k-points) on 16 vCPUs (AMD EPYC).", "PBEsol+U relaxation (48 atoms, 18 k-points, spin-polarised, 9 steps): 28 s on 16 vCPUs (AMD EPYC).", "PBEsol+U single point with band energies, 2 runs (48 atoms, 75 k-points, spin-polarised): 55 s (bands at 37 k-points) and 78 s (bands at 88 k-points) on 16 vCPUs.", "PBEsol+U DFPT permittivity and Born charges with their ground state (48 atoms, 30 k-points, further k-points of its own for the field's response, spin-polarised): 4.0 min on 16 vCPUs (AMD EPYC).", "phono3py and FourPhonon, phonon Boltzmann transport with three-phonon scattering and randomly sampled four-phonon processes, after a fit of force constants to given forces (24 atoms, 315 three-phonon q-points): 8.4 min on 16 vCPUs (AMD EPYC).", "Together these used 13 vCPU-hours."]}}